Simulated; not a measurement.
{"material": "LuCu2In", "structure_type": "space group Fm-3m", "space_group": "Fm-3m (225)", "method": "Plane-wave PAW DFT, on a perfect, fully ordered crystal. r²SCAN, PBEsol and RPBE each relaxed it at 0 K within its space group, and searched its primitive cell for a lower electronic or magnetic state. Each keeps its own lattice. The main method is r²SCAN, whose lattice and moments any further method takes, with no such search. Spin–orbit coupling is left out unless it's named. The linearised Boltzmann equation was solved with harmonic phonons and their couplings from density-functional perturbation theory. It leaves out thermal expansion, anharmonicity, defects, and scattering by other electrons or by spins. A mean resistivity is that of the mean conductivity. A mean free path is the Fermi surface's ρλ over the resistivity, unless it's weighted by the current.", "lab_check": "This method missed its lab check. At room temperature the main method differed from the measured phonon-limited resistivities of 10 compounds by a factor of 1.6 on average (7 too low). Studies of one compound can differ by 70%. It differed from 16 less certain values, most of which include defects' resistance, by a factor of 1.9 on average (15 too low).", "conventional_cell_by_method": {"r²SCAN": {"a_A": 6.4931}, "PBEsol": {"a_A": 6.4478}, "RPBE": {"a_A": 6.6482}}, "primitive_cell_in_r²SCAN": {"vectors_A": [[0.0, 3.2465, 3.2465], [3.2465, 0.0, 3.2465], [3.2465, 3.2465, 0.0]], "fractional_sites": [["Lu", 0.0, 0.0, 0.0], ["Cu", 0.25, 0.25, 0.25], ["Cu", 0.75, 0.75, 0.75], ["In", 0.5, 0.5, 0.5]]}, "by_method": {"r²SCAN": {"resistivity_uohm_cm": {"295 K": 14.0, "373 K": 17.7, "673 K": 31.3}, "at_295_K": {"mean_free_path_nm": 9.81, "current_weighted_mean_free_path_nm": 10.6}, "on_the_0_K_Fermi_surface": {"electron_phonon_coupling": 0.325, "transport_coupling": 0.35, "log_mean_phonon_meV": 10.9, "squared_plasma_energy_eV2": 28.3}}, "PBEsol": {"resistivity_uohm_cm": {"295 K": 13.8, "373 K": 17.5, "673 K": 31.0}, "at_295_K": {"mean_free_path_nm": 9.54, "current_weighted_mean_free_path_nm": 10.3}, "on_the_0_K_Fermi_surface": {"electron_phonon_coupling": 0.324, "transport_coupling": 0.347, "log_mean_phonon_meV": 10.9, "squared_plasma_energy_eV2": 28.1}}, "RPBE": {"resistivity_uohm_cm": {"295 K": 15.0, "373 K": 19.1, "673 K": 34.0}, "at_295_K": {"mean_free_path_nm": 9.16, "current_weighted_mean_free_path_nm": 9.85}, "on_the_0_K_Fermi_surface": {"electron_phonon_coupling": 0.329, "transport_coupling": 0.349, "log_mean_phonon_meV": 9.96, "squared_plasma_energy_eV2": 27.0}}, "r²SCAN with spin–orbit coupling": {"resistivity_uohm_cm": {"295 K": 14.2, "373 K": 18.0, "673 K": 31.9}, "at_295_K": {"mean_free_path_nm": 9.67, "current_weighted_mean_free_path_nm": 10.4}, "on_the_0_K_Fermi_surface": {"electron_phonon_coupling": 0.327, "transport_coupling": 0.352, "log_mean_phonon_meV": 10.9, "squared_plasma_energy_eV2": 28.0}}}, "mean_resistivity_at_295_K": {"range_across_methods_as_percent_of_their_mean": 8.2, "over_copper's_in_the_same_functional": {"r²SCAN": 8.43, "PBEsol": 8.54, "RPBE": 8.05, "r²SCAN with spin–orbit coupling": 8.59}}, "convergence_in_r²SCAN_at_295_K": {"meshes": {"electrons": [16, 16, 16], "phonons": [4, 4, 4], "scattering": [16, 16, 16]}, "compared_with": "only a scattering mesh of half the divisions", "largest_change_of_the_resistivity_along_an_axis_percent": 0.3}, "run_times": ["r²SCAN relaxation of the crystal, with a search for lower electronic states, in the DFT code (4 atoms): 59 s on 32 vCPUs (Intel Xeon).", "PBEsol relaxation of the crystal, with a search for lower electronic states, in the DFT code (4 atoms): 21 s on 32 vCPUs (AMD EPYC).", "RPBE relaxation of the crystal, with a search for lower electronic states, in the DFT code (4 atoms): 37 s on 32 vCPUs (AMD EPYC 9755).", "r²SCAN phonons and phonon-limited resistivity, in the DFT code (4 atoms): 54 s on one H100.", "PBEsol phonons and phonon-limited resistivity, in the DFT code (4 atoms): 89 s on one H100.", "RPBE phonons and phonon-limited resistivity, in the DFT code, 2 runs (4 atoms): 52 to 57 s each on one H100.", "r²SCAN with spin–orbit coupling phonons and phonon-limited resistivity, in the DFT code (4 atoms): 2,978 s on 32 vCPUs (AMD EPYC 9755).", "r²SCAN phonons and phonon-limited resistivity, in the DFT code (4 atoms): 731 s on 32 vCPUs (AMD EPYC 9755).", "PBEsol phonons and phonon-limited resistivity, in the DFT code (4 atoms): 507 s on 32 vCPUs (Intel Xeon).", "r²SCAN with spin–orbit coupling phonons and phonon-limited resistivity, in the DFT code (4 atoms): 125 s on one H100."]}